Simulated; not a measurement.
{"formula": "Cs2PuO2Cl4", "space_group": "C2/m", "property": "magnetic ground state among collinear orders", "method": {"name": "r²SCAN+U (U = 1 eV on Pu)", "program": "dft", "known_error": "Our tests don't give its error for the magnetic order of a compound of Np or Pu, and it can choose the wrong order, or give one to a crystal that really has none."}, "notes": ["The moments are spins alone, and a site's is that within a sphere whose radius is about 0.4 of its atom's shortest bond.", "The values with spin–orbit coupling rest on a further run, with no atom moved and the spins started along c. All the others leave it out.", "The moments on plutonium are the spins alone, without the orbital moment, which opposes the spin and is usually as large or larger. The real moments on plutonium, and their order, may be quite different, or they may vanish."], "caution": "Some of these results are doubtful; see the notes after them.", "values": {"magnetic_order": "ferromagnetic", "kind_of_order_is_decided_in_this_method": false, "net_moment_μB_per_formula_unit": 2.0, "magnetisation_T": 0.086, "site_moments_μB": {"Pu": 1.64, "O": -0.11}, "with_spin_orbit": {"sizes_of_spin_moments_μB": {"Pu": 1.52}, "net_spin_moment_μB_per_formula_unit": 1.88}, "without_it_on_the_same_k_points": {"sizes_of_spin_moments_μB": {"Pu": 1.64}, "net_spin_moment_μB_per_formula_unit": 2.0}}, "structure": {"cell": {"a": 11.962, "b": 7.774, "c": 5.85, "beta": 97.57}, "sites": [["Cs", "4i", 0.3406, 0, 0.6928], ["Pu", "2a", 0, 0, 0], ["O", "4i", 0.1099, 0, 0.2261], ["Cl", "8j", 0.1022, 0.2502, 0.7895]], "relaxed_in": "r²SCAN+U (U = 1 eV on Pu)", "starting_structure": "a measured one from the Crystallography Open Database"}, "ground_state": {"method": "r²SCAN+U", "program": "dft", "energy_above_hull_meV_per_atom": 0}, "notes_on_the_results": {"notes": ["The lowest orders that were compared lie within 1 meV per magnetic atom of each other, so in this method the crystal would order only below about 10 K, if at all, unless other pairs of spins couple more strongly.", "The magnetic order is undecided, since the lowest states are too close to rank with confidence. One of them has opposed spins and no net moment, and the values are for another.", "This is the lowest state found from seven collinear starts. With the full k-points, and relaxed only where that promised a gain, the best other state, in which the share of Pu–Pu pairs that are opposed is all at 5.85 Å and all at 7.13 Å, lies within 0.1 meV per Pu of it. The gap depends on the order: in r²SCAN+U and on the same k-points, another state, with opposed spins and no net moment, has a gap that is 0.08 eV wider.", "The electrons with a U may settle in several states, and this is the lowest that a search found in this cell."]}}